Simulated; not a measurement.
{"formula": "Sc2CF2", "space_group": "P-3m1", "property": "point defect", "of": {"defect": "B on C's site"}, "method": {"name": "HSE06 supercell at one k-point, with the atoms held where r²SCAN+rVV10 left them after a search in PBEsol, and corrected for its size", "program": "VASP 6.6.1, with our DFT code for the band gap and the permittivities, and pydefect 0.10.1 for the correction"}, "notes": ["Charges from +1 to −1 were calculated, in a supercell of 90 atoms whose images lie 9.9 Å apart. There, at one mean-value k-point, away from Γ, VASP relaxed nine defect structures with PBEsol, and then, with r²SCAN+rVV10, the best at each charge that the defect held. A relaxation stops, often at its first step in the second functional, once it is predicted to gain under 4 meV more in the first or 8 meV in the second, and that gain is counted. One that runs out of steps may have up to 50 meV left. The size correction (after Kumagai and Oba) uses a static permittivity of 10 to 31 by axis.", "Each charge's spin was chosen at a k-point that splits degenerate levels, and in PBEsol unless another came close there, so a higher one may be the true one. Only the nearest neighbours are listed, so longer bonds may be left out.", "The remaining notes are on the crystal's structure and ground state.", "The gap in r²SCAN+rVV10 is typically 20 to 30% too narrow, by our tests."], "caution": "Some of these results are doubtful; see the notes after them.", "structure": {"cell": {"a": 3.302, "c": 6.435}, "sites": [["Sc", "2d", "1/3", "2/3", 0.1954], ["C", "1a", 0, 0, 0], ["F", "2d", "1/3", "2/3", 0.6367]], "relaxed_in": "r²SCAN+rVV10", "starting_structure": "a calculated one from the Open Quantum Materials Database"}, "values": {"host_band_gap_eV": 1.85, "stable_charges": [1, 0, -1], "transition_levels": [{"charges": "+1/0", "above_valence_band_eV": 0.65, "below_conduction_band_eV": 1.2}, {"charges": "0/-1", "above_valence_band_eV": 1.15, "below_conduction_band_eV": 0.7}]}, "ground_state": {"method": "r²SCAN+rVV10", "program": "our DFT code", "energy_above_hull_meV_per_atom": 0, "magnetic_order": "none"}, "notes_on_the_results": {"notes": ["VASP then ran HSE06 on three of the defect's structures and on the perfect cell, with the atoms held. Those are the states that were stable in r²SCAN or might become so, and the hybrid hasn't tested any other charge. The valence-band top is the perfect cell's highest level, moved by r²SCAN's step from its k-point to the true top, and the gap of 1.9 eV is HSE06's by our DFT code.", "As the Fermi level rises through the gap, the defect's charge goes from +1 to 0, then −1. (+1/0) lies 0.65 eV above the valence-band top and 1.20 eV below the conduction-band bottom. (0/−1) lies 1.15 eV above the valence-band top and 0.70 eV below the conduction-band bottom.", "Counting from the valence-band top, the study from r²SCAN+rVV10's energies, in the same gap, has (+1/0) at 0.53 eV; (0/−1) at 1.09 eV.", "At a charge of −1, it has 6 Sc at 2.30 Å, where C had 6 Sc at 2.28 Å. At a charge of 0, with one unpaired electron and 61% of the atoms' spin on one B and two Sc, it has 6 Sc at 2.35 Å, where C had 6 Sc at 2.28 Å. At a charge of +1, with two unpaired electrons and 35% of the atoms' spin on one B, it has 6 Sc at 2.40 Å, where C had 6 Sc at 2.28 Å.", "Not every starting structure settled in the search for a distortion that traps a hole at a charge of −1, so a lower state at a charge of 0 may have been missed."], "on_the_method": {"known_error": "Only two deep acceptors' levels were checked, which were 0.06 and 0.13 eV deeper than measured."}}, "run_times": {"this_property": ["Our DFT code, r²SCAN single point, 2 runs (5 atoms): 3 s (726 k-points) and 4 s (196 k-points) on 4 vCPUs (AMD EPYC).", "Our DFT code, r²SCAN single point with band energies, 2 runs (5 atoms, 196 k-points): 3 s (bands at 132 k-points) and 4 s (bands at 22 k-points) on 4 vCPUs (AMD EPYC).", "Our DFT code, HSE06 single point with band energies (5 atoms, 288 k-points, bands at 1 k-point): 20 s on 16 vCPUs (Intel Xeon).", "Our DFT code, r²SCAN single point with band energies (5 atoms, 375 k-points, bands at 4 k-points): 6 s on 4 vCPUs (Intel Xeon).", "Our DFT code, r²SCAN DFPT Γ-point phonons, permittivity and Born charges with their ground state (5 atoms, 288 k-points, further k-points of its own for the field's response): 47 s on 4 vCPUs (Intel Xeon).", "pydefect, finite-size charge corrections, 17 runs: 2 to 5 s each on 4 vCPUs, summing to 46 s.", "Its runs, timed or not, include those on the perfect crystal, and the semilocal search for the defect's structures."]}}